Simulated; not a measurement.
{"fragment": "Pt(acac)2", "formula": "PtC10H14O4", "abbreviations": {"acac": "acetylacetonate, C5H7O2"}, "face": "Pt(111)", "about": "Part of a network of reactions for the thermal atomic layer deposition of Pt on itself. The slab was cut from the crystal at rev-vdW-DF2's lattice (a = 3.954 Å), and is 6.8 Å thick, with its lowest 50% of atoms held. In rev-vdW-DF2's tests of this slab with Cl, CO and an adatom, a finer k-mesh than the energies' moved an energy of adsorption by up to 0.02 eV (1.5%), a wider cell (where the site was the same) by 0.03 eV (1.7%), and more held layers by 0.04 eV (2.7%), where the percentages are of those energies' mean size.", "method": "Plane-wave PAW DFT. rev-vdW-DF2 made the structures and vibrations, from starts that learned potentials proposed, and r²SCAN+rVV10, optB88-vdW and RPBE are single points on those structures. optB88-vdW is close kin to rev-vdW-DF2, so their agreement shows little, and RPBE has no dispersion, so it binds large fragments too weakly. A star marks what is adsorbed. Each fragment is alone in its cell on a clean face, where a film that grows is crowded and rough. Energies are electronic, with no zero-point energy unless they say so. The slab is Pt100, with its lowest 50 atoms held, in a cell of 1.69 nm² by 25 Å, with a dipole correction. Its k-mesh is 2×2 shifted for structures and 2×2 shifted for energies, which are extrapolated from a Gaussian smearing of 0.2 eV. Each energy had a search for lower electronic states. rev-vdW-DF2's also tested for a magnet, and the other methods have spin only where it found one. Free molecules and solids were relaxed in rev-vdW-DF2 too, in cells and meshes of their own, and each method has one cutoff for them and the slab. Atoms count as bonded within 1.22 times the sum of their covalent radii plus 0.1 Å, and hollows of different stacking aren't told apart. Wavenumbers are with the slab held still, so by the reduced mass the stretch of a bond to one of its atoms is too low, by up to about half where that atom is much the lighter.", "search": "The learned potential PET-MAD relaxed 112 starts, which were made by bringing the free molecule down onto the face, and as that could put its centre on the slab, 72 more that were docked. It then tried 96 changes to the lowest. Another learned potential relaxed 144 more starts. DFT relaxed 4 of the proposed structures. Its metal stayed off the slab. ", "known_errors": ["Against 9 binding energies of H, O and small molecules on Ru, Rh and Ir, derived from measurements, the mean absolute error was 0.33 eV (29% of the mean size) in rev-vdW-DF2, 0.49 (43%) in r²SCAN+rVV10, 0.33 (29%) in optB88-vdW and 0.29 (25%) in RPBE. In rev-vdW-DF2, all of them were too strong. RPBE's error is mostly that of NH₃ and two alkanes, which it binds too weakly or not at all. In rev-vdW-DF2, 7 differences between them of over 0.2 eV (0.61 on average) were 25% off, and 100% had the right sign. So rev-vdW-DF2 missed our pass mark (0.2 eV and 25%, with differences under 50% off and 85% right in sign). Trends between faces are barely tested. No measured case had a halogen, a precursor or a large ligand, or was on Mo or a compound.", "In all 26 whole reactions that were checked against tabulated enthalpies (of metal halides, carbonyls and RuO₄), all four methods put the way from the gaseous precursor to the film too far uphill, by a mean 1.6 to 1.9 eV a molecule (47% to 57% of the mean size). Their spread doesn't show this error, and how it's shared among the steps is unknown.", "A random 75 early fragments were searched again, about three times as hard and from another seed. In rev-vdW-DF2 that found a state over 0.1 eV lower (3% of a mean formation energy) in 6 of them, by at most 0.8 eV. The larger ones among them had had about 50 to 65 starts on PET-MAD, where later ones have 112."], "adsorption_energy_eV": {"reaction": "Pt(acac)2(g) → Pt(acac)2*", "rev-vdW-DF2": -2.47, "r²SCAN+rVV10": -3.2, "optB88-vdW": -2.62, "RPBE": 0.64, "range": "3.84 eV, 172% of their mean size (0.73 eV without RPBE)", "signs": "differ, but only by RPBE's"}, "formation_energy_eV": {"reaction": "Pt(solid) + 10 CH4(g) + 4 H2O(g) → Pt(acac)2* + 17 H2(g)", "rev-vdW-DF2": 9.79, "r²SCAN+rVV10": 10.54, "optB88-vdW": 9.29, "RPBE": 14.4, "range": "5.11 eV, 46% of their mean size (1.25 eV without RPBE)", "signs": "agree"}, "desorption": {"about": "Whole, by detailed balance with an ideal gas, assuming that every collision sticks with no barrier, on 15 sites a nm². It may react sooner. The adsorbate's atoms vibrate harmonically on a rigid slab, with imaginary modes and those under 50 cm⁻¹ raised to that, which understates the entropy of what is loosely bound.", "°C": [200, 300, 400], "rev-vdW-DF2_zero_point_change_on_adsorbing_eV": -0.02, "free_energy_of_adsorption_at_10_Pa_eV": {"rev-vdW-DF2": [-0.85, -0.51, -0.17], "r²SCAN+rVV10": [-1.58, -1.25, -0.91], "optB88-vdW": [-1.0, -0.66, -0.33]}, "log10_rate_constant_per_s": {"rev-vdW-DF2": [-5.4, -0.9, 2.2], "r²SCAN+rVV10": [-13.3, -7.4, -3.3], "optB88-vdW": [-7.0, -2.2, 1.1], "range": [7.9, 6.5, 5.5]}, "unbound_at_this_structure_or_too_weakly_bound_for_a_rate_in": ["RPBE"]}, "in_rev-vdW-DF2": {"bonded": "Pt to 1 Pt; C to 1 Pt (×2)", "bonds_to_the_slab_Å": {"Pt1–Pt(s)": [2.87], "C8–Pt(s)": [2.25], "C22–Pt(s)": [2.24]}, "own_bonds_Å": {"C2–C6": 1.5, "Pt1–O7": 1.99, "C6–O7": 1.27, "C6–C8": 1.45, "C8–C10": 1.45, "C10–C11": 1.5, "Pt1–O15": 2.0, "C10–O15": 1.27, "C16–C20": 1.5, "Pt1–O21": 2.0, "C20–O21": 1.27, "C20–C22": 1.45, "C22–C24": 1.45, "C24–C25": 1.5, "Pt1–O29": 1.99, "C24–O29": 1.27}, "bader_charge_e": 0.56, "bader_charges_e": {"Pt1": 1.0, "C2": 0.01, "C6": 0.78, "O7": -1.03, "C8": -0.07, "C10": 0.77, "C11": 0.01, "O15": -1.03, "C16": 0.01, "C20": 0.78, "O21": -1.03, "C22": -0.08, "C24": 0.77, "C25": 0.01, "O29": -1.03}, "work_function_eV": {"clean": 5.94, "with_it": 4.4}, "d_band_centre_of_the_bonded_atoms_when_clean_eV": -2.17, "largest_move_of_a_slab_atom_Å": 0.2, "wavenumbers_cm-1": "33 39 40 67 88 111 119 127 131 152 155 160 164 180 181 191 211 234 243 281 287 289 289 294 319 401 422 461 468 496 498 593 604 619 669 697 699 857 858 917 920 929 930 976 981 984 985 1000 1001 1008 1009 1174 1176 1216 1219 1333 1334 1338 1340 1366 1372 1384 1387 1401 1402 1409 1411 1417 1421 1463 1471 1475 1505 2912 2913 2914 2916 2971 2973 2974 2975 3016 3018 3036 3037 3039 3040", "poses_and_their_eV_above_it_on_the_structures_mesh": [["Pt to 1 Pt; C to 1 Pt (×2)", 0.0], ["Pt to 1 Pt; C to 1 Pt (×3)", 0.04], ["Pt to 1 Pt; C to 1 Pt (×3)", 0.27], ["C to 1 Pt (×2)", 0.35]], "structure_Å": "Pt1 0.00 0.00 2.96; C2 3.86 -1.76 3.17; H3 4.31 -2.58 2.59; H4 3.94 -2.01 4.25; H5 4.42 -0.83 2.99; C6 2.41 -1.57 2.85; O7 1.95 -0.41 3.11; C8 1.62 -2.71 2.42; H9 2.19 -3.64 2.45; C10 0.25 -2.87 2.85; C11 -0.26 -4.24 3.17; H12 0.25 -5.01 2.59; H13 -1.34 -4.30 3.00; H14 -0.07 -4.42 4.24; O15 -0.55 -1.91 3.10; C16 0.26 4.24 3.18; H17 1.34 4.29 3.01; H18 0.06 4.42 4.25; H19 -0.25 5.01 2.59; C20 -0.25 2.87 2.85; O21 0.55 1.91 3.11; C22 -1.62 2.71 2.41; H23 -2.19 3.65 2.45; C24 -2.41 1.57 2.84; C25 -3.86 1.76 3.17; H26 -3.94 2.02 4.24; H27 -4.42 0.83 2.99; H28 -4.31 2.57 2.58; O29 -1.95 0.41 3.10; Pt(s) -0.01 0.00 0.09; Pt(s) 1.42 -2.45 0.19; Pt(s) -1.43 2.46 0.19"}, "run_times": ["a search for a fragment's poses with the learned potential PET-MAD (129 atoms): 2,065 s on 16 vCPUs (AMD EPYC).", "relaxations with a learned potential, and not DFT (129 atoms): 31 s on one shared H100.", "rev-vdW-DF2 relaxation of a slab, 5 runs (100 to 129 atoms): 124 to 3,767 s each on 16 vCPUs (AMD EPYC, Intel Xeon).", "rev-vdW-DF2 single point on a slab, with a search for lower electronic states, 4 runs (100 to 129 atoms): 39 to 1,054 s each on 16 vCPUs (AMD EPYC, Intel Xeon).", "r²SCAN+rVV10 single point on a slab, with a search for lower electronic states, 2 runs (100 to 129 atoms): 258 to 833 s each on 16 vCPUs (AMD EPYC, Intel Xeon).", "optB88-vdW single point on a slab, with a search for lower electronic states, 2 runs (100 to 129 atoms): 83 to 112 s each on 16 vCPUs (AMD EPYC).", "RPBE single point on a slab, with a search for lower electronic states, 2 runs (100 to 129 atoms): 65 to 174 s each on 16 vCPUs (AMD EPYC, Intel Xeon).", "rev-vdW-DF2 force constants of an adsorbate by finite differences in the DFT code, 5 runs (129 atoms): 1,358 to 5,044 s each on 16 vCPUs (AMD EPYC, Intel Xeon)."]}